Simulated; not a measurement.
{"formula": "Ca5SnBr12", "space_group": "C2/m", "property": "effective masses", "method": {"name": "r²SCAN+rVV10 without spin–orbit coupling or phonons, as the bare bands' conductivity masses, averaged over each edge's carriers at 300 K", "program": "The DFT code and BoltzTraP2 26.3.1", "known_error": "We have no test on bands as narrow as its holes', whose masses depend strongly on the functional, and whose real carriers often hop as small polarons, while in our tests the electrons' masses of 12 semiconductors were 8% off HSE06's."}, "notes": ["The layers lie in the ab plane.", "A carrier's mass is the harmonic mean over directions.", "The distance to the next band is the least at one k-point, among the states within 0.1 eV of the edge.", "Spin–orbit coupling on its heavy atoms can change the masses markedly.", "The calculated cell is nearly 3 copies of a smaller one. That folds the bands, so the next band can be the same one, brought from another wavevector.", "The remaining notes are on the crystal's structure and ground state.", "The gap of a halide in r²SCAN+rVV10 is typically 25 to 35% too narrow, by our tests."], "structure": {"cell": {"a": 7.356, "b": 12.742, "c": 12.708, "beta": 101.12}, "sites": [["Ca", "2a", 0, 0, 0], ["Ca", "4g", 0, 0.3335, 0], ["Ca", "4h", 0, 0.1667, 0.5], ["Sn", "2d", 0, 0.5, 0.5], ["Br", "4i", 0.1996, 0, 0.6272], ["Br", "4i", 0.3749, 0, 0.1246], ["Br", "8j", 0.1254, 0.1666, 0.8762], ["Br", "8j", 0.2138, 0.3286, 0.6273]], "relaxed_in": "r²SCAN+rVV10", "starting_structure": "a calculated one from the Alexandria database"}, "values": {"electron_mass_mₑ": 1.7, "electron_masses_by_direction_mₑ": {"along a": 1.2, "along b": 1.2, "normal to the ab plane": 10}, "electron_mass_within_layers_mₑ": 1.2, "electron_density_of_states_mass_mₑ": 1.7, "effective_density_of_conduction_states_at_300_K_per_cm3": 5.5e+19, "distance_to_the_next_conduction_band_eV": 0.51, "hole_mass_mₑ": 5.1, "hole_masses_by_direction_mₑ": {"at 7° from a": 4.0, "along b": 4.0, "at 7° from the normal to the ab plane": 12}, "hole_mass_within_layers_mₑ": 4.0, "hole_density_of_states_mass_mₑ": 6.3, "effective_density_of_valence_states_at_300_K_per_cm3": 3.9e+20, "distance_to_the_next_valence_band_eV": 0.85}, "ground_state": {"method": "r²SCAN+rVV10", "program": "dft", "energy_above_hull_meV_per_atom": 7, "magnetic_order": "none"}, "run_times": {"this_property": ["r²SCAN+rVV10 single point with band energies, 5 runs (18 atoms, 18 k-points): from 18 s (bands at 34 k-points) to 63 s (bands at 320 k-points) on 16 vCPUs (Intel Xeon), summing to 3.3 min.", "r²SCAN+rVV10 single point with band energies (18 atoms, 18 k-points, bands at 1 k-point): 11 s on 4 vCPUs (Intel Xeon).", "BoltzTraP2, band interpolation and Boltzmann transport (18 atoms, 4 bands, 334 irreducible k-points): 4 s on 4 vCPUs (AMD EPYC).", "Together these used 54 vCPU-minutes."]}}